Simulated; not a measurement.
{"formula": "TiNi14Cu", "space_group": "P4/mmm", "property": "orbital make-up of the electronic states", "method": {"name": "r²SCAN, with Löwdin's projections of the states", "program": "our DFT code", "known_error": "In our tests on 61 crystals, our DFT code and VASP agreed within 0.05 eV on a centre and 1 point on a share nine times in ten, but another choice of orbitals often changes a share by 10 to 60% of itself, and typically moves a centre by 0.1 eV, or by 0.3 for an early metal's d and 0.7 for a metal's p."}, "notes": ["Our DFT code projects the states on free atoms' orbitals, made orthogonal by Löwdin's method, and our own script averages over energy, so counts and shares are approximate.", "A shell's centre is the mean energy of the middle 80% of its filled states, over all its element's atoms, and its marks are the means around their 10% and 90% points. Its count includes its share of the bonds, so a formally empty shell has one too.", "Energies are from the Fermi level, and states are counted down to −12 eV, or −17 for Ti 3d. A shell may have gaps between its marks, so its centre is a mean and needn't be a level. Weight in a distant band can pull a mark far out, and the centre too.", "Densities of states are of both spins, and are converged to about 5%, except beside narrow peaks and in dips. Those at the Fermi level are averaged over about 0.1 eV, so beside a steep edge they take in its tail.", "The rest of the states lies in shells that aren't named, such as most elements' outer s, or in no orbital, as between the atoms. Most metals' empty p shells aren't projected on, so their neighbours' counts and shares take in part of that weight.", "The remaining notes are on the crystal's structure and ground state.", "r²SCAN can give a metal moments that are too large, or that the real one lacks, and can choose the wrong order."], "structure": {"cell": {"a": 4.963, "c": 7.023}, "sites": [["Ti", "1a", 0, 0, 0], ["Ni", "1b", 0, 0, 0.5], ["Ni", "1d", 0.5, 0.5, 0.5], ["Ni", "2e", 0, 0.5, 0.5], ["Ni", "2f", 0, 0.5, 0], ["Ni", "8r", 0.2515, 0.2515, 0.2549], ["Cu", "1c", 0.5, 0.5, 0]], "relaxed_in": "r²SCAN", "starting_structure": "a calculated one from the Alexandria database"}, "values": {"filled_shells": {"Ti 3d": {"electrons_per_atom": 3.0, "centre_eV": -2.88, "lower_mark_eV": -4.9, "upper_mark_eV": -0.7}, "Ni 3d": {"electrons_per_atom": 8.8, "centre_eV": -2.25, "lower_mark_eV": -4.2, "upper_mark_eV": -0.7}, "Cu 3d": {"electrons_per_atom": 9.7, "centre_eV": -2.95, "lower_mark_eV": -4.4, "upper_mark_eV": -1.1}}, "states_at_the_fermi_level_per_eV_per_atom": 1.11, "mean_states_per_eV_per_atom_in_ranges_from_the_fermi_level": {"−1.5 to 0 eV": 1.78, "−0.3 to 0 eV": 1.03, "0 to 0.3 eV": 1.17, "0 to 1.5 eV": 0.69}, "shares_at_the_fermi_level_percent": {"Ni 3d": 88, "Ti 3d": 3, "Cu 3d": 1, "the rest": 8}, "states_at_the_fermi_level_per_eV_per_atom_of_its_element": {"Ti 3d": 0.5, "Ni 3d": 1.12, "Cu 3d": 0.27}}, "ground_state": {"method": "r²SCAN", "program": "our DFT code", "energy_above_hull_meV_per_atom": 51, "magnetic_order": "ferromagnetic"}, "notes_on_the_results": {"notes": ["Within 1.5 eV of the Fermi level the density of states, per eV and atom and averaged over about 0.1 eV, is highest (2.80) at −1.05 eV. Within 1.5 eV of the Fermi level it is lowest (0.42) at +0.75 eV."]}, "run_times": {"this_property": ["Our DFT code, r²SCAN single point with density of states (16 atoms, 245 k-points, 1,690-point k-mesh for the density of states, spin-polarised): 1.8 min on 16 vCPUs (Intel Xeon)."]}}